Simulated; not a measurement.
{"fragment": "CH3CHCH2", "formula": "C3H6", "covered_by": "O*, 4 in the cell, or 3.7 a nm²", "face": "Ir(211)", "about": "Part of a network of reactions for the thermal atomic layer deposition of Ir on itself. The slab was cut from the crystal at rev-vdW-DF2's lattice (a = 3.859 Å), and is 8.5 Å thick, with its lowest 50% of atoms held. It has (111) terraces three atoms wide, between (100) steps. In rev-vdW-DF2's tests of this slab with Cl, CO and an adatom, a finer k-mesh than the energies' moved an energy of adsorption by up to 0.008 eV (0.4%), a wider cell (where the site was the same) by 0.009 eV (0.5%), and more held layers by 0.02 eV (1.2%), where the percentages are of those energies' mean size.", "method": "Plane-wave PAW DFT in our DFT code. rev-vdW-DF2 made the structures and vibrations, from starts that learned potentials proposed, and r²SCAN+rVV10, optB88-vdW and RPBE are single points on those structures. optB88-vdW is close kin to rev-vdW-DF2, so their agreement shows little. RPBE has no dispersion, so it binds large fragments too weakly, to the slab and to each other. A star marks what is adsorbed. Energies are electronic, with no zero-point energy unless they say so. PET-MAD ran with D3 dispersion. The slab is Ir72, with its lowest 36 atoms held, in a cell of 1.09 nm² by 25 Å, with a dipole correction. Its k-mesh is 2×2 shifted for structures and 3×3 shifted for energies, which are extrapolated from a Gaussian smearing of 0.2 eV. Each energy had a search for lower electronic states. rev-vdW-DF2's also tested for a magnet, and the other methods have spin only where it found one. In a bond or a structure the slab's atoms are marked (s) and the layer's (l), and z is from the slab's highest atom under the layer alone. Atoms count as bonded within 1.22 times the sum of their covalent radii plus 0.1 Å, and hollows of different stacking aren't told apart. Wavenumbers are with the slab held still, so by the reduced mass the stretch of a bond to one of its atoms is too low, by up to about half where that atom is much the lighter. The layer is held still too, so the stretch of a heavy atom's bond to one of its light atoms can be several times too low. The layer's copies are spectators, and whatever the equation names is added to them. Every structure has that same count, which stay whole on the slab but are arranged anew, and its energy is taken against the layer alone, as its own search arranged it, which needn't be the lowest way. What is added can squeeze the spectators into the rest of a small cell, which can cost more than on a wide face at this coverage. Only a metal atom that is added, bare or in a complex, may bond to spectators, and not if one of its ligands is their like. Any other bond to one counts as another species, and so as another step. Whether such a layer would form, or last at a process's temperature, isn't tested here.", "the_layer_alone_in_rev-vdW-DF2": {"copies_by_their_bonds": {"O to 2 Ir": 4}}, "known_errors": ["Against 9 binding energies of H, O and small molecules on Ru, Rh and Ir, derived from measurements, the mean absolute error was 0.33 eV (29% of the mean size) in rev-vdW-DF2, 0.49 (43%) in r²SCAN+rVV10, 0.33 (29%) in optB88-vdW and 0.29 (25%) in RPBE. In rev-vdW-DF2, all of them were too strong. RPBE's error is mostly that of NH₃ and two alkanes, which it binds too weakly or not at all. In rev-vdW-DF2, 7 differences between them of over 0.2 eV (0.61 on average) were 25% off, and 100% had the right sign. So rev-vdW-DF2 missed our pass mark (0.2 eV and 25%, with differences under 50% off and 85% right in sign). Trends between faces are barely tested. No measured case had a halogen, a precursor or a large ligand, or was on Mo or a compound.", "That check is of clean faces. Among spectators only two values were checked, water's binding among O on Ru and CO's barrier to burning among O on Rh (with 0.44 of a layer, against the measured 0.5), and the mean absolute error was 0.18 eV (20% of the mean size) in rev-vdW-DF2, 0.33 (37%) in r²SCAN+rVV10, 0.18 (21%) in optB88-vdW and 0.27 (30%) in RPBE. These are too few for a pass.", "A lower arrangement may exist. A fragment that is no step's reactant has seldom had such a start.", "Of 161 random states and tops on covered faces, a search twice as long from another seed found one lower by over 0.1 eV for 29 (18%), by 1.12 eV at most, and only a higher one for 25. It found one for 1 of the 2 that had none.", "In 14 random cases with no spin in the narrower cells, VASP's r²SCAN+rVV10 gave the saddles' heights over their two ends within 0.008 eV of this program's on average (1.0% of their mean size), and 0.04 eV at worst."], "search": "The learned potential PET-MAD relaxed 68 starts, and then 32 changes to the lowest. Another learned potential relaxed the lowest again. DFT relaxed 4 of the proposed structures.", "reaction": "CH3CHCH2(g) → CH3CHCH2*", "its_energy_eV": {"covered": {"rev-vdW-DF2": -1.31, "r²SCAN+rVV10": -1.55, "optB88-vdW": -1.31, "RPBE": -0.47, "range": "1.08 eV, 93% of their mean size (0.24 eV without RPBE)", "signs": "agree"}, "clean": {"rev-vdW-DF2": -2.0, "r²SCAN+rVV10": -2.28, "optB88-vdW": -1.96, "RPBE": -1.1}}, "rise_from_the_clean_face_eV": {"rev-vdW-DF2": 0.69, "r²SCAN+rVV10": 0.73, "optB88-vdW": 0.65, "RPBE": 0.62, "range": "0.11 eV, 16% of their mean size (0.08 eV without RPBE)", "signs": "agree"}, "in_rev-vdW-DF2": {"bonded": "C to 1 Ir (×2)", "bonded_on_the_clean_face": "C to 1 Ir (×2)", "bonds_to_the_slab_Å": {"C1–Ir(s)": [2.19], "C4–Ir(s)": [2.22]}, "own_bonds_Å": {"C1–H2": 1.09, "C1–H3": 1.09, "C1–C4": 1.42, "C4–H5": 1.1, "C4–C6": 1.5, "C6–H7": 1.1, "C6–H8": 1.1, "C6–H9": 1.1}, "bader_charge_e": 0.07, "bader_charges_e": {"C1": -0.11, "H2": 0.05, "H3": 0.05, "C4": -0.07, "H5": 0.05, "C6": 0.03, "H7": 0.03, "H8": 0.03, "H9": 0.02}, "work_function_eV": {"the_layer_alone": 6.24, "with_it": 5.69}, "wavenumbers_cm-1": "65 76 107 202 225 344 391 443 756 866 884 946 950 1007 1155 1204 1350 1364 1409 1426 1466 2913 2962 3010 3023 3028 3106", "to_the_nearest_spectators_Å": ["H7–O(l) 2.64", "H5–O(l) 3.04", "H9–O(l) 4.09"], "structure_Å": "C1 0.00 0.00 2.08; H2 0.22 -1.05 2.31; H3 -0.99 0.35 2.39; C4 1.06 0.94 1.95; H5 2.08 0.55 2.03; C6 0.92 2.39 2.30; H7 -0.12 2.74 2.24; H8 1.27 2.53 3.34; H9 1.54 3.03 1.66; Ir(s) 0.35 0.32 -0.06; O(l) -2.56 3.05 1.29; O(l) 3.60 -1.98 1.29; O(l) 3.64 6.53 1.39"}, "run_times": ["a search for a fragment's layers with the learned potential PET-MAD (94 atoms): 4,144 s on 16 vCPUs (AMD EPYC).", "anneals by molecular dynamics, and relaxations with a learned potential, and not DFT (76 atoms): 67 s on one shared H100.", "relaxations with a learned potential, and not DFT, 2 runs (76 to 85 atoms): 1 to 3 s each on one shared H100.", "rev-vdW-DF2 relaxation of a slab in our DFT code, 8 runs (76 to 85 atoms): 75 to 932 s each on 16 vCPUs (AMD EPYC, Intel Xeon).", "rev-vdW-DF2 single point on a slab in our DFT code, with a search for lower electronic states, 3 runs (76 to 85 atoms): 44 to 450 s each on 16 vCPUs (AMD EPYC, Intel Xeon).", "a search for a fragment's poses with the learned potential PET-MAD (81 atoms): 741 s on 16 vCPUs (Intel Xeon).", "a search for a fragment's poses among spectators with the learned potential PET-MAD (85 atoms): 298 s on 16 vCPUs (AMD EPYC).", "r²SCAN+rVV10 single point on a slab in our DFT code, with a search for lower electronic states, 2 runs (76 to 85 atoms): 210 to 242 s each on 16 vCPUs (AMD EPYC).", "optB88-vdW single point on a slab in our DFT code, with a search for lower electronic states, 2 runs (76 to 85 atoms): 52 to 88 s each on 16 vCPUs (AMD EPYC).", "RPBE single point on a slab in our DFT code, with a search for lower electronic states, 2 runs (76 to 85 atoms): 50 to 85 s each on 16 vCPUs (AMD EPYC).", "rev-vdW-DF2 force constants of an adsorbate by finite differences in our DFT code, 2 runs (85 atoms): 677 to 1,388 s each on 16 vCPUs (Intel Xeon)."]}